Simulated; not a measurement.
{"material": "amorphous SiO₂/largely crystalline HfO₂ with an oxide layer of 50% Lu and 50% Sc", "family": "dipole layers between amorphous silica and largely crystalline hafnia", "design": {"dopant": "Sc", "codopant": "Lu", "share": 50}, "added_cations_1e14_per_cm2": {"Lu": 3.63, "Sc": 3.63}, "method": "Learned potentials made this structure. NEP89 quenched the two films, and PET-MAD relaxed them, and then, with every mass set to 25 u, melted the middle of the stack at 5000 K, held it at 3200 K for 4.5 ps, cooled it to 1400 K in 9 ps and then to 100 K, and relaxed it. r²SCAN at 500 eV (PAW, Γ point, dipole correction) then relaxed it for up to 12 steps, towards 0.12 eV/Å. Atoms tagged 0 stayed where the potentials put them, and those tagged 2 moved as one body. The undoped stacks' and crystalline oxides' values were calculated beforehand in the DFT code, with the same PAW files. A threshold shift is the vacuum step of a blank, which is the same stack with a layer of HfO₂, less this stack's.", "check_against_measurements": "This method missed its check: for six elements, differences between mean shifts were 0.32 V off, where 0.25 was allowed and predicting no change gives 0.44. That supports a large change's direction, and not its size. The other quantities are unchecked. No measured shift was compared for Lu. Measured with Sc alone, in other stacks: −0.05 V for a whole film of its oxide, with fixed charge taken out (Adachi et al., ECS Transactions 11(4), 157, 2007).", "limits": "There is no silicon channel, gate metal or fixed charge, and the layer was put at the interface by hand. The potentials have no explicit long-range electrostatics. PET-MAD's energies favour large dipoles more than r²SCAN's do, so it probably exaggerates differences between layers. The slab's free faces can set its gap. The melt's height is fixed by an assumed volume for each oxide, which the added thickness mostly repeats.", "note": "This is one small glass. Its step scatters from glass to glass by 0.6 to 1.2 V, depending on the layer, so only the mean of many is a prediction. A state's shares are as the DFT code divides it among the atoms, and another division would give other shares.", "zero_of_the_shifts": "The blank only adds HfO₂ to HfO₂, which should shift nothing, yet its vacuum step lies 0.26 ± 0.05 V from that of the stack with no layer, for an unknown cause. So the zero of these shifts is unsure by about that much, and those from the blank were mostly more negative than the measured ones. This layer's mean shift is negative from the blank and positive from the stack with no layer, so the calculation doesn't show which way it moves a threshold.", "threshold_shift_of_all_cells_V": {"mean": -0.151, "standard_error": 0.079, "cells": 128, "mean_from_the_stack_with_no_layer": 0.113}, "r2SCAN": {"vacuum_step_hafnia_less_silica_eV": -2.041, "slab_gap_eV": 3.513, "highest_filled_state_shares": {"O": 0.93, "Si": 0.03, "Hf": 0.0, "Sc": 0.0, "Lu": 0.04}, "lowest_empty_state_shares": {"O": 0.53, "Si": 0.01, "Hf": 0.34, "Sc": 0.01, "Lu": 0.11}, "threshold_shift_V": 0.812, "largest_force_left_eV_per_angstrom": 0.097, "dopants": {"Lu": {"effective_coordination_number": 4.98, "oxygen_bond_angstrom": 2.182, "share_of_its_oxygens_on_Si": 0.59, "share_of_its_oxygens_on_Hf": 0.41}, "Sc": {"effective_coordination_number": 4.64, "oxygen_bond_angstrom": 2.057, "share_of_its_oxygens_on_Si": 0.53, "share_of_its_oxygens_on_Hf": 0.63}}, "Si_O_Si_bridges": 38, "oxygens_on_one_Si": 20, "O_O_bonds": 0}, "structure_from_the_learned_potentials": {"cell_angstrom": [10.5, 10.5, 29.0], "elements": "O Si O O Si Si O O O O O Si O Si O Si O O Si O O O O Si Si O Si O Si O Si O O O Si Si O O Si O O O Si O Si O Si Si Si O O O Si Si O O O Si O O O O O O O Si O O O O O O O O O Hf Hf O O O O O O O O Hf O O O O O O O Hf O O O O O O Hf Hf O O O O Hf O Hf Hf O O O Hf Hf O O O O Hf O O O Hf O Hf O O O Hf Hf Hf O Hf O Hf O Hf Hf Hf Hf O O Hf Sc O O Lu O O O Sc O O Lu Sc O O O O Sc O Lu Lu", "tags": "10000011001001100010110110111100101010111001000100110000111000100000101021221112222212211222121221111221111112211112122111212222222222111122111111111111111111111111", "positions_angstrom": [[8.544, 9.312, 9.693], [5.124, 1.172, 6.258], [5.323, 3.706, 8.596], [8.865, 1.651, 5.961], [7.66, 2.62, 6.48], [10.136, 1.412, 6.931], [8.704, 4.885, 12.325], [3.848, 0.439, 10.472], [8.237, 4.099, 6.227], [4.528, 6.225, 8.602], [5.14, 4.426, 17.294], [8.641, 9.618, 8.088], [7.549, 8.554, 5.236], [2.223, 3.921, 15.468], [2.601, 3.241, 12.418], [0.167, 6.698, 8.622], [8.772, 8.165, 7.386], [3.753, 8.69, 9.063], [3.014, 10.055, 9.447], [9.89, 0.076, 7.809], [10.141, 9.353, 11.747], [1.548, 0.59, 12.405], [0.75, 8.021, 7.826], [4.048, 9.261, 15.778], [0.686, 10.43, 11.148], [2.434, 0.303, 8.121], [4.444, 7.474, 13.456], [9.828, 6.418, 14.332], [2.162, 4.046, 11.028], [3.434, 4.414, 10.092], [5.025, 7.752, 8.646], [9.002, 6.321, 5.417], [6.327, 1.819, 10.275], [10.246, 2.674, 7.959], [8.818, 3.35, 11.838], [6.013, 2.256, 8.793], [7.666, 2.408, 12.396], [3.163, 4.462, 7.198], [10.377, 2.518, 9.592], [1.305, 5.321, 11.521], [4.118, 8.707, 12.465], [3.552, 1.296, 5.878], [1.809, 5.321, 6.896], [1.663, 9.577, 10.231], [9.44, 5.14, 6.446], [1.423, 5.681, 8.449], [2.34, 0.419, 6.512], [9.266, 8.337, 10.813], [8.935, 7.883, 5.777], [7.305, 10.165, 7.363], [10.37, 1.044, 10.295], [10.186, 2.904, 12.618], [4.047, 4.688, 8.59], [1.264, 8.144, 6.276], [5.156, 1.198, 7.896], [0.493, 4.634, 6.176], [6.123, 7.914, 9.767], [6.326, 1.692, 11.873], [9.104, 3.291, 10.256], [9.471, 5.82, 7.923], [0.996, 1.225, 6.106], [10.416, 8.448, 5.373], [5.631, 9.482, 16.412], [2.024, 6.709, 6.03], [6.22, 2.295, 5.768], [6.49, 9.203, 6.315], [7.465, 2.416, 8.084], [5.609, 8.139, 7.17], [10.148, 7.196, 10.066], [2.268, 9.375, 5.989], [1.28, 3.121, 10.036], [5.518, 10.246, 5.58], [4.359, 5.07, 23.714], [6.772, 2.61, 18.111], [6.844, 10.319, 21.946], [8.319, 3.32, 23.333], [6.145, 1.022, 16.874], [2.33, 0.385, 19.332], [5.162, 7.108, 17.714], [1.594, 3.316, 21.948], [4.361, 8.568, 23.711], [6.841, 3.32, 21.951], [9.566, 3.328, 21.746], [4.362, 1.569, 23.711], [0.329, 5.225, 20.186], [5.729, 5.07, 22.241], [4.319, 10.321, 21.754], [3.685, 4.417, 15.037], [2.185, 2.299, 15.752], [1.594, 6.816, 21.95], [1.919, 1.564, 23.761], [9.614, 1.571, 23.7], [6.033, 2.207, 15.431], [0.48, 5.067, 22.233], [3.086, 8.523, 19.612], [7.173, 8.57, 23.762], [1.918, 5.064, 23.763], [8.564, 3.676, 16.237], [0.575, 0.33, 17.556], [1.928, 4.997, 16.624], [0.963, 1.962, 13.759], [0.483, 8.565, 22.23], [4.315, 6.822, 21.755], [5.367, 1.526, 20.137], [8.094, 7.533, 18.518], [3.028, 3.276, 18.794], [6.666, 4.069, 15.922], [3.975, 6.072, 12.888], [4.281, 10.313, 19.7], [0.484, 1.566, 22.23], [7.174, 1.568, 23.761], [0.288, 8.35, 19.853], [4.352, 1.071, 17.839], [6.893, 7.829, 16.998], [1.4, 4.717, 18.614], [1.919, 8.567, 23.761], [7.416, 6.191, 16.01], [6.843, 6.819, 21.951], [1.596, 10.317, 21.944], [9.608, 6.832, 19.619], [4.01, 7.696, 15.097], [2.966, 6.038, 18.632], [9.612, 5.072, 23.707], [5.054, 3.348, 19.173], [9.614, 8.568, 23.702], [8.32, 6.818, 23.334], [4.314, 3.325, 21.756], [9.566, 6.82, 21.745], [7.172, 5.069, 23.764], [3.064, 3.315, 23.34], [8.32, 10.318, 23.331], [5.731, 1.569, 22.239], [9.57, 10.32, 21.745], [3.066, 10.315, 23.337], [8.43, 8.552, 15.809], [4.45, 6.99, 19.644], [0.565, 2.908, 18.182], [1.537, 9.123, 18.398], [3.066, 6.815, 23.34], [5.732, 8.57, 22.239], [2.199, 1.68, 17.793], [5.45, 5.116, 20.042], [3.774, 10.4, 14.72], [9.75, 10.036, 16.196], [4.472, 4.194, 13.194], [0.3, 8.365, 16.879], [10.244, 5.852, 17.928], [3.867, 0.366, 12.568], [6.32, 4.699, 14.061], [8.222, 0.591, 17.056], [6.076, 7.587, 13.492], [3.876, 5.869, 16.728], [10.344, 0.704, 14.746], [3.01, 9.193, 17.005], [6.268, 8.699, 11.604], [0.142, 5.139, 13.021], [8.191, 7.721, 11.85], [5.027, 2.356, 12.538], [0.996, 3.987, 14.445], [5.565, 8.712, 20.028], [9.627, 6.788, 16.23], [6.182, 0.155, 12.3], [7.747, 6.332, 13.609], [8.956, 2.499, 17.791]]}, "structure_after_r2SCAN": {"cell_angstrom": [10.5, 10.5, 29.0], "elements": "O Si O O Si Si O O O O O Si O Si O Si O O Si O O O O Si Si O Si O Si O Si O O O Si Si O O Si O O O Si O Si O Si Si Si O O O Si Si O O O Si O O O O O O O Si O O O O O O O O O Hf Hf O O O O O O O O Hf O O O O O O O Hf O O O O O O Hf Hf O O O O Hf O Hf Hf O O O Hf Hf O O O O Hf O O O Hf O Hf O O O Hf Hf Hf O Hf O Hf O Hf Hf Hf Hf O O Hf Sc O O Lu O O O Sc O O Lu Sc O O O O Sc O Lu Lu", "tags": "10000011001001100010110110111100101010111001000100110000111000100000101021221112222212211222121221111221111112211112122111212222222222111122111111111111111111111111", "positions_angstrom": [[8.514, 9.384, 9.689], [5.124, 1.172, 6.258], [5.323, 3.706, 8.596], [8.865, 1.651, 5.961], [7.66, 2.62, 6.48], [10.136, 1.412, 6.931], [8.639, 5.141, 12.217], [3.938, 0.489, 10.39], [8.237, 4.099, 6.227], [4.528, 6.225, 8.602], [5.056, 4.988, 17.256], [8.641, 9.618, 8.088], [7.549, 8.554, 5.236], [2.098, 4.386, 15.383], [2.61, 3.279, 12.412], [0.167, 6.698, 8.622], [8.772, 8.165, 7.386], [3.753, 8.69, 9.063], [3.037, 10.074, 9.438], [9.89, 0.076, 7.809], [10.155, 9.403, 11.726], [1.467, 0.801, 12.373], [0.75, 8.021, 7.826], [3.859, 9.739, 15.672], [0.659, 10.541, 11.154], [2.434, 0.303, 8.121], [4.372, 7.832, 13.416], [9.738, 6.773, 14.216], [2.166, 4.075, 11.001], [3.457, 4.411, 10.095], [5.025, 7.752, 8.646], [9.002, 6.321, 5.417], [6.384, 1.842, 10.276], [10.246, 2.674, 7.959], [8.826, 3.601, 11.767], [6.013, 2.256, 8.793], [7.724, 2.623, 12.369], [3.163, 4.462, 7.198], [10.352, 2.579, 9.588], [1.374, 5.396, 11.454], [4.051, 9.053, 12.42], [3.552, 1.296, 5.878], [1.809, 5.321, 6.896], [1.687, 9.703, 10.274], [9.44, 5.14, 6.446], [1.423, 5.681, 8.449], [2.34, 0.419, 6.512], [9.242, 8.421, 10.794], [8.935, 7.883, 5.777], [7.305, 10.165, 7.363], [10.278, 1.117, 10.307], [10.213, 3.23, 12.529], [4.047, 4.688, 8.59], [1.264, 8.144, 6.276], [5.156, 1.198, 7.896], [0.493, 4.634, 6.176], [6.106, 7.95, 9.785], [6.362, 1.931, 11.882], [9.12, 3.461, 10.193], [9.471, 5.82, 7.923], [0.996, 1.225, 6.106], [10.416, 8.448, 5.373], [5.437, 9.978, 16.283], [2.024, 6.709, 6.03], [6.22, 2.295, 5.768], [6.49, 9.203, 6.315], [7.465, 2.416, 8.084], [5.609, 8.139, 7.17], [10.106, 7.236, 10.065], [2.268, 9.375, 5.989], [1.284, 3.13, 10.039], [5.518, 10.246, 5.58], [4.086, 5.721, 23.618], [6.611, 3.102, 18.045], [6.571, 10.97, 21.85], [8.046, 3.97, 23.237], [5.948, 1.504, 16.818], [2.086, 0.954, 19.239], [4.998, 7.638, 17.613], [1.321, 3.967, 21.851], [4.088, 9.219, 23.614], [6.568, 3.971, 21.855], [9.293, 3.979, 21.65], [4.089, 2.22, 23.615], [0.107, 5.866, 20.091], [5.456, 5.721, 22.145], [4.046, 10.972, 21.658], [3.599, 4.821, 15.036], [2.006, 2.776, 15.729], [1.321, 7.467, 21.854], [1.646, 2.215, 23.665], [9.341, 2.222, 23.603], [5.859, 2.696, 15.395], [0.207, 5.717, 22.136], [2.859, 9.112, 19.498], [6.9, 9.221, 23.666], [1.646, 5.715, 23.666], [8.494, 4.046, 16.29], [0.285, 0.944, 17.476], [1.733, 5.48, 16.506], [0.987, 2.302, 13.67], [0.21, 9.216, 22.134], [4.042, 7.472, 21.659], [5.125, 2.145, 20.057], [7.861, 8.121, 18.401], [2.871, 3.879, 18.667], [6.614, 4.506, 15.962], [3.927, 6.392, 12.906], [4.042, 10.917, 19.611], [0.211, 2.216, 22.134], [6.901, 2.219, 23.665], [0.049, 8.988, 19.739], [4.146, 1.6, 17.768], [6.737, 8.305, 16.818], [1.175, 5.332, 18.516], [1.646, 9.218, 23.665], [7.347, 6.613, 15.948], [6.57, 7.47, 21.855], [1.323, 10.968, 21.848], [9.387, 7.462, 19.508], [3.877, 8.144, 15.033], [2.773, 6.612, 18.512], [9.339, 5.722, 23.611], [4.873, 3.951, 19.088], [9.341, 9.218, 23.606], [8.047, 7.468, 23.238], [4.041, 3.975, 21.66], [9.294, 7.471, 21.649], [6.899, 5.72, 23.668], [2.792, 3.966, 23.244], [8.047, 10.968, 23.235], [5.458, 2.219, 22.143], [9.297, 10.971, 21.649], [2.793, 10.966, 23.241], [8.28, 9.015, 15.647], [4.241, 7.603, 19.524], [0.374, 3.484, 18.248], [1.32, 9.717, 18.275], [2.793, 7.466, 23.244], [5.459, 9.22, 22.143], [1.982, 2.28, 17.756], [5.215, 5.735, 19.964], [3.553, 10.864, 14.6], [9.546, 10.55, 16.059], [4.476, 4.515, 13.215], [0.142, 8.949, 16.734], [10.103, 6.515, 17.829], [3.803, 0.766, 12.466], [6.264, 5.023, 14.053], [7.989, 1.018, 16.969], [6.005, 7.93, 13.469], [3.72, 6.368, 16.648], [10.232, 1.135, 14.618], [2.81, 9.713, 16.893], [6.186, 9.018, 11.518], [0.08, 5.514, 12.853], [8.096, 7.917, 11.808], [5.077, 2.724, 12.416], [0.991, 4.412, 14.247], [5.327, 9.34, 19.936], [9.526, 7.331, 16.062], [6.144, 0.442, 12.432], [7.661, 6.611, 13.52], [8.823, 2.821, 17.838]]}, "run_times": ["melt and quench of 2 cells with the learned potential PET-MAD, 64 runs (164 atoms): 2,068 to 5,318 s each on 4 vCPUs (AMD EPYC, Intel Xeon).", "r²SCAN relaxation, 128 runs (164 atoms): 130 to 958 s each on 16 vCPUs (AMD EPYC, Intel Xeon).", "HSE06 single point, 4 runs (164 atoms): 495 to 709 s each on 16 vCPUs (AMD EPYC)."]}